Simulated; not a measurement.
{"formula": "K2Cd3Te4", "space_group": "Pnma", "property": "effective masses", "method": {"name": "r²SCAN+rVV10 without spin–orbit coupling or phonons, as the bare bands' conductivity masses, averaged over each edge's carriers at 300 K", "program": "The DFT code and BoltzTraP2 26.3.1", "known_error": "In our tests against HSE06 with spin–orbit coupling, r²SCAN's mean masses were 8% off for the electrons of 12 semiconductors and 13% off for the holes of nine, which were mostly too light."}, "notes": ["A carrier's mass is the harmonic mean over directions.", "The distance to the next band is the least at one k-point, among the states within 0.1 eV of the edge.", "Spin–orbit coupling on its heavy atoms can change the masses markedly.", "The remaining notes are on the crystal's structure and ground state.", "The gap in r²SCAN+rVV10 is typically 20 to 30% too narrow, by our tests.", "With spin–orbit coupling a gap in r²SCAN+rVV10 is usually too narrow, so it needn't be nearer the real one than the gap without."], "caution": "The crystal's structure or ground state is in some doubt; see the notes after the results.", "structure": {"cell": {"a": 15.122, "b": 11.254, "c": 7.33}, "sites": [["K", "4a", 0, 0, 0], ["K", "4c", 0.0335, 0.25, 0.4758], ["Cd", "4c", 0.2985, 0.25, 0.7272], ["Cd", "8d", 0.2436, 0.0969, 0.1567], ["Te", "4c", 0.1346, 0.25, 0.9178], ["Te", "4c", 0.3571, 0.25, 0.3666], ["Te", "8d", 0.1315, 0.5306, 0.3872]], "relaxed_in": "r²SCAN+rVV10", "starting_structure": "a calculated one from the Materials Project"}, "values": {"electron_mass_mₑ": 0.2, "electron_masses_by_direction_mₑ": {"along c": 0.18, "along a": 0.19, "along b": 0.22}, "electron_density_of_states_mass_mₑ": 0.19, "effective_density_of_conduction_states_at_300_K_per_cm3": 2.1e+18, "conduction_bottom_at": "Γ", "distance_to_the_next_conduction_band_eV": 0.54, "hole_mass_mₑ": 1.4, "hole_masses_by_direction_mₑ": {"along a": 1.1, "along c": 1.7, "along b": 1.7}, "hole_density_of_states_mass_mₑ": 1.6, "effective_density_of_valence_states_at_300_K_per_cm3": 5.1e+19, "valence_top_at": "Γ", "distance_to_the_next_valence_band_eV": 0.0}, "ground_state": {"method": "r²SCAN+rVV10", "program": "dft", "energy_above_hull_meV_per_atom": 0, "magnetic_order": "none"}, "notes_on_the_results": {"notes": ["The remaining notes are on the crystal's structure and ground state.", "The ground state's band edges weren't searched for again with spin–orbit coupling, so its gap with that may be too wide."]}, "run_times": {"this_property": ["r²SCAN+rVV10 single point with band energies, 6 runs (36 atoms, 8 k-points): from 15 s (bands at 16 k-points) to 4.7 min (bands at 320 k-points) on 16 vCPUs, summing to 12 min.", "BoltzTraP2, band interpolation and Boltzmann transport (36 atoms, 10 bands, 295 irreducible k-points): 6 s on 4 vCPUs (AMD EPYC).", "Together these used 3.3 vCPU-hours."]}}